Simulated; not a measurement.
{"series": "Loss of iBu from Ga(iBu)Z2 as a radical, in the gas", "what_changes": "the ligand Z, which stays", "about": "These values are gathered from the members' own records, and the series may have further members that aren't given here. A pair of members is compared in the methods that have both. The methods disagree on it if two put it in opposite orders, each by more than any stated margin, and it's otherwise too close to tell if one is within that margin. Signs are counted likewise. A percentage is null where the mean size is within the margin. Agreement between methods doesn't show that they're right.", "quantities": [{"quantity": "the reaction's enthalpy at 298 K, in kJ/mol", "methods_and_checks": ["Single points, in Gaussian bases, on PBE0-D3(BJ) structures, with shared vibrational and spin–orbit terms. CCSD(T) is in a triple-zeta basis, with MP2's correction to quadruple zeta. A member may never have been made. The check that follows covers only the members that are marked as within it. On 36 measured main-group bond enthalpies (nearly all to H, halogens or alkyls, and none of them to Ga or In), ωB97M-V is off by a mean of 10 kJ/mol (3.1%), and passes the marks that were set beforehand."], "members": [{"member": "GaH2(iBu) (Z = H)", "ωB97M-V": 301.5, "PBE0-D3(BJ)": 290.7, "r²SCAN-D4": 276.8, "ωB97M(2)": 307.8, "CCSD(T)": 307.6}, {"member": "GaMe2(iBu) (Z = Me)", "ωB97M-V": 302.6, "PBE0-D3(BJ)": 290.1, "r²SCAN-D4": 276.2, "ωB97M(2)": 308.5, "CCSD(T)": 308.5}, {"member": "Ga(iBu)3 (Z = iBu, isobutyl)", "ωB97M-V": 306.9, "PBE0-D3(BJ)": 290.8, "r²SCAN-D4": 276.9, "ωB97M(2)": 311.0, "CCSD(T)": 310.0}, {"member": "Ga(iBu)Cl2 (Z = Cl)", "ωB97M-V": 304.6, "PBE0-D3(BJ)": 293.6, "r²SCAN-D4": 278.8, "ωB97M(2)": 311.6, "CCSD(T)": 312.5}], "agreement": {"margin": 4.0, "all methods": {"on_each_member's_sign": {"agree": 4, "disagree": 0}, "on_each_pair's_order": {"agree": 0, "disagree": 0, "too_close_to_tell": 6}}, "PBE0-D3(BJ) against ωB97M-V": {"on_each_member's_sign": {"agree": 4, "disagree": 0}, "on_each_pair's_order": {"agree": 0, "disagree": 0, "too_close_to_tell": 6}, "mean_difference": -12.6, "mean_absolute_difference_as_percent_of_the_mean_size": 4.1, "mean_absolute_difference_in_changes_between_members_as_percent_of_their_mean_size": null}, "r²SCAN-D4 against ωB97M-V": {"on_each_member's_sign": {"agree": 4, "disagree": 0}, "on_each_pair's_order": {"agree": 0, "disagree": 0, "too_close_to_tell": 6}, "mean_difference": -26.7, "mean_absolute_difference_as_percent_of_the_mean_size": 8.8, "mean_absolute_difference_in_changes_between_members_as_percent_of_their_mean_size": null}, "ωB97M(2) against ωB97M-V": {"on_each_member's_sign": {"agree": 4, "disagree": 0}, "on_each_pair's_order": {"agree": 0, "disagree": 0, "too_close_to_tell": 6}, "mean_difference": 5.83, "mean_absolute_difference_as_percent_of_the_mean_size": 1.9, "mean_absolute_difference_in_changes_between_members_as_percent_of_their_mean_size": null}, "CCSD(T) against ωB97M-V": {"on_each_member's_sign": {"agree": 4, "disagree": 0}, "on_each_pair's_order": {"agree": 0, "disagree": 0, "too_close_to_tell": 6}, "mean_difference": 5.75, "mean_absolute_difference_as_percent_of_the_mean_size": 1.9, "mean_absolute_difference_in_changes_between_members_as_percent_of_their_mean_size": null}}}, {"quantity": "the length of the bond that breaks, in Å", "methods_and_checks": ["Relaxed in PBE0-D3(BJ), in the DFT code. On 33 measured gas-phase bond lengths, PBE0-D3(BJ) is off by a mean of 0.009 Å (0.5%), and passes the marks that were set beforehand."], "members": [{"member": "GaH2(iBu) (Z = H)", "PBE0-D3(BJ)": 1.965}, {"member": "GaMe2(iBu) (Z = Me)", "PBE0-D3(BJ)": 1.972}, {"member": "Ga(iBu)3 (Z = iBu, isobutyl)", "PBE0-D3(BJ)": 1.976}, {"member": "Ga(iBu)Cl2 (Z = Cl)", "PBE0-D3(BJ)": 1.948}]}]}